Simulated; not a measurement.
{"formula": "RbNa3Ca4Br12", "space_group": "Im-3", "property": "electric field gradients and quadrupole couplings", "method": {"name": "r²SCAN+rVV10", "program": "dft", "known_error": "In our tests on 74 crystals, 83 quadrupole couplings of various elements lay typically 10% from the measured ones, and within 25% four times in five, though small ones can be far off."}, "notes": ["The gradients are for atoms at rest. Vzz is the tensor's principal value of largest size. A coupling is the size of eQVzz/h, for the isotope's tabulated quadrupole moment Q (Stone, IAEA, INDC(NDS)-0833, 2021).", "The remaining notes are on the crystal's structure and ground state.", "The gap of a halide in r²SCAN+rVV10 is typically 25 to 35% too narrow, by our tests."], "structure": {"cell": {"a": 10.807}, "sites": [["Rb", "2a", 0, 0, 0], ["Na", "6b", 0, 0.5, 0.5], ["Ca", "8c", 0.25, 0.25, 0.25], ["Br", "24g", 0, 0.1819, 0.3043]], "relaxed_in": "r²SCAN+rVV10", "starting_structure": "a calculated one from the Alexandria database"}, "values": {"sites": {"Rb": {"Vzz_1e21_V_per_m2": 0.0}, "Na": {"Vzz_1e21_V_per_m2": 1.5, "asymmetry": 0.13, "isotope": "23Na", "quadrupole_coupling_size_MHz": 3.76, "highest_NQR_line_MHz": 1.89}, "Ca": {"Vzz_1e21_V_per_m2": 0.008, "asymmetry": 0.0, "isotope": "43Ca", "quadrupole_coupling_size_MHz": 0.0083, "highest_NQR_line_MHz": 0.0018}, "Br": {"Vzz_1e21_V_per_m2": 6.95, "asymmetry": 0.66, "Vzz_axis": "along ⟨100⟩", "isotope": "79Br", "quadrupole_coupling_size_MHz": 51.9, "highest_NQR_line_MHz": 27.8}}}, "ground_state": {"method": "r²SCAN+rVV10", "program": "dft", "energy_above_hull_meV_per_atom": 27, "magnetic_order": "none"}, "notes_on_the_results": {"notes": ["By Löwdin's projections, Br's p orbital along the axis of Vzz holds 1.81 electrons, and the two across it 1.89 each on average. These counts move charge from anions to cations, so they compare only between sites with like neighbours, and to about 0.03 electron. In our tests an imbalance of under 0.2 electron followed the gradient poorly."]}, "run_times": {"this_property": ["r²SCAN+rVV10 single point with electric field gradients (20 atoms, 4×4×4 k-mesh): 24 s on 4 vCPUs (Intel Xeon).", "r²SCAN+rVV10 single point (20 atoms, 4×4×4 k-mesh): 38 s on 4 vCPUs (Intel Xeon).", "Together these used 4.1 vCPU-minutes."]}}